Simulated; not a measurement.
{"formula": "CdGeAsP", "space_group": "Cc", "property": "Seebeck coefficient against doping and temperature", "of": {"carriers": "holes"}, "method": {"name": "Boltzmann equation at a constant relaxation time, on HSE06's bands with spin–orbit coupling, as our own script fitted them to its levels and r²SCAN's", "program": "The DFT code and BoltzTraP2 26.3.1", "known_error": "In our tests on 16 doped crystals with gaps under 1 eV in r²SCAN, it missed 66 measured coefficients by 20 μV/K in the median, and nine in ten by under 70."}, "notes": ["BoltzTraP2 interpolated the bands from 405 k-points that symmetry leaves distinct, and misses further points near the edges by about 6 meV.", "Each mass is that of one parabolic band with as many holes and the same conductivity or Seebeck coefficient.", "The values without an axis are for grains of all orientations side by side. In so low a symmetry the axes are the conductivity's principal ones, which are found anew at each doping and temperature.", "While one sign of carrier conducts, the coefficient depends on how the relaxation time changes with energy, and not on its length. The second set of values has scattering in proportion to the density of states, which in doped crystals missed measurements by more, nearly always falling short, and sometimes had the wrong sign.", "Doping only moves the Fermi level in the static crystal's bands, which is crude at 10²¹ per cm³. Phonon drag and polarons are left out, and whether the crystal can be so doped or so heated isn't calculated."], "caution": "Some of these results are doubtful; see the notes after them.", "structure": {"cell": {"a": 8.302, "b": 8.304, "c": 6.871, "beta": 126.49}, "sites": [["Cd", "4a", 0, 0.1343, 0], ["Ge", "4a", 0.0128, 0.3795, 0.5005], ["As", "4a", 0.1481, 0.1378, 0.7493], ["P", "4a", 0.1182, 0.3931, 0.2513]], "relaxed_in": "r²SCAN", "starting_structure": "a calculated one from the Open Quantum Materials Database"}, "values": {"net_doping_per_cm3": [1e+18, 1e+19, 1e+20, 1e+21], "seebeck_coefficient_microvolt_per_K": {"300 K": [345, 181, 95, 42], "600 K": [512, 324, 178, 81], "900 K": [613, 420, 245, 114]}, "seebeck_coefficient_with_scattering_by_density_of_states_microvolt_per_K": {"300 K": [247, 81, 19, 6], "600 K": [374, 186, 58, 13], "900 K": [439, 270, 107, 24]}, "seebeck_coefficient_by_axis_microvolt_per_K": {"best conducting": {"300 K": [324, 160, 80, 45], "600 K": [482, 295, 156, 86], "900 K": [586, 393, 224, 118]}, "second": {"300 K": [377, 210, 103, 41], "600 K": [537, 346, 186, 80], "900 K": [626, 431, 250, 110]}, "third": {"300 K": [369, 202, 111, 40], "600 K": [542, 353, 202, 78], "900 K": [640, 447, 268, 112]}}, "conductivity_over_relaxation_time_1e18_per_ohm_m_s": {"300 K": [0.1, 0.88, 6.4, 46], "600 K": [0.072, 0.7, 6.0, 44], "900 K": [0.058, 0.57, 5.3, 40]}, "conductivity_over_relaxation_time_by_axis_1e18_per_ohm_m_s": {"best conducting": {"300 K": [0.18, 1.5, 8.3, 50], "600 K": [0.1, 0.98, 7.3, 47], "900 K": [0.073, 0.72, 6.2, 43]}, "second": {"300 K": [0.066, 0.64, 6.1, 44], "600 K": [0.06, 0.6, 5.6, 42], "900 K": [0.053, 0.52, 5.0, 39]}, "third": {"300 K": [0.059, 0.55, 4.8, 43], "600 K": [0.052, 0.52, 4.9, 42], "900 K": [0.048, 0.48, 4.7, 38]}}, "undoped_seebeck_coefficient_microvolt_per_K": {"600 K": -565, "900 K": -385}, "undoped_seebeck_coefficient_with_scattering_by_density_of_states_microvolt_per_K": {"600 K": -882, "900 K": -591}, "undoped_seebeck_coefficient_by_axis_microvolt_per_K": {"best conducting": {"600 K": -470, "900 K": -356}, "second": {"600 K": -606, "900 K": -393}, "third": {"600 K": -647, "900 K": -411}}, "undoped_conductivity_over_relaxation_time_1e18_per_ohm_m_s": {"600 K": 7.7e-05, "900 K": 0.0049}, "undoped_conductivity_over_relaxation_time_by_axis_1e18_per_ohm_m_s": {"best conducting": {"600 K": 9e-05, "900 K": 0.0056}, "second": {"600 K": 7.1e-05, "900 K": 0.0046}, "third": {"600 K": 7e-05, "900 K": 0.0046}}, "undoped_carriers_of_each_sign_per_cm3": {"600 K": 200000000000000.0, "900 K": 1.5e+16}, "fermi_level_below_the_valence_band_top_eV": {"300 K": [-0.03, 0.04, 0.16, 0.38], "600 K": [-0.15, -0.03, 0.12, 0.36], "900 K": [-0.31, -0.13, 0.07, 0.34]}, "conductivity_mass_in_electron_masses": {"300 K": [0.28, 0.32, 0.44, 0.62], "600 K": [0.39, 0.4, 0.47, 0.65], "900 K": [0.49, 0.49, 0.53, 0.7]}, "seebeck_mass_in_electron_masses": {"300 K": [0.31, 0.38, 0.73, 1.4], "600 K": [0.58, 0.62, 0.85, 1.4], "900 K": [0.85, 0.87, 1.0, 1.4]}, "highest_power_factor_over_relaxation_time_1e10_W_per_m_K2_s": {"300 K": 8.2, "600 K": 29, "900 K": 52}, "doping_at_that_power_factor_per_cm3": {"300 K": 1e+21, "600 K": 9e+20, "900 K": 8e+20}, "seebeck_coefficient_at_that_power_factor_microvolt_per_K": {"300 K": 42, "600 K": 87, "900 K": 123}, "with_a_coefficient_of_at_least_100_microvolt_per_K": {"highest_power_factor_over_relaxation_time_1e10_W_per_m_K2_s": {"300 K": 5.4, "600 K": 29}, "doping_at_that_power_factor_per_cm3": {"300 K": 8e+19, "600 K": 6e+20}, "seebeck_coefficient_at_that_power_factor_microvolt_per_K": {"300 K": 100, "600 K": 101}}, "gap_of_these_bands_eV": 1.06}, "ground_state": {"method": "r²SCAN", "program": "dft", "energy_above_hull_meV_per_atom": 3, "magnetic_order": "none"}, "notes_on_the_results": {"notes": ["The bands are r²SCAN's, corrected by a fit to HSE06's own levels at 49 k-points. Near the edges the fit misses a point that is left out of it by about 2 meV, on average.", "The bands have a gap of 1.06 eV, against a gap of 0.63 eV in r²SCAN with spin–orbit coupling.", "Within 0.3 eV of their top, the valence bands have maxima at Γ (one valley) and at Γ (one valley, 0.21 eV lower).", "The undoped values hang on the gap, and the coefficient above all on the assumption that electrons and holes have the same relaxation time. At 600 and 900 K they hold only for a perfect crystal, since a real one's defects can outnumber so few carriers. At 600 K the coefficient can be tens of μV/K off, since the sums count no state over 18 kT from the Fermi level. At 300 K the gap is too wide for the sums to give them.", "The highest power factor is sought among the dopings of 10¹⁷ to 10²¹ per cm³ that give the coefficient the carriers' own sign, and leave the Fermi level within 0.5 eV of the gap. At 300 K it is still rising at one of those limits. At 300 and 600 K its coefficient is under 100 μV/K in size, so the carriers' own conduction of heat would leave a poor thermoelectric.", "The remaining notes are on the crystal's structure and ground state.", "At its size, the gap in r²SCAN is typically 20 to 40% too narrow, by our tests, and can be under half the real one."]}, "run_times": {"this_property": ["r²SCAN+SOC single point with band energies, 7 runs (8 atoms, 5×5×5 k-mesh): from 16 s (bands at 8 k-points) to 33 s (bands at 75 k-points) on 16 vCPUs (AMD EPYC), summing to 3.2 min.", "Gaussian-process model of a hybrid's correction to the bands, 3 runs: 2 to 3 s each on 4 vCPUs (AMD EPYC), summing to 7 s.", "HSE06+SOC single point with band energies, 2 runs (8 atoms, 16 k-points, light settings): 1.9 min (bands at 18 k-points) and 2.5 min (bands at 23 k-points) on 16 vCPUs (AMD EPYC).", "BoltzTraP2, band interpolation and Boltzmann transport (8 atoms, 10 bands, 405 irreducible k-points): 27 s on 4 vCPUs (AMD EPYC).", "BoltzTraP2, band interpolation and search for valleys (8 atoms, 10 bands, 405 irreducible k-points): 25 s on 4 vCPUs (AMD EPYC).", "Together these used 2.1 vCPU-hours."]}}